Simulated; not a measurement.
{"formula": "TmAu", "space_group": "Pm-3m", "property": "relaxed structure and ground state", "method": {"name": "rVV10", "program": "VASP 6.6.1", "in_general": "The crystal is relaxed with density functional theory in VASP, a plane-wave PAW code, using rVV10, a nonlocal van der Waals functional, with spin. DFT starts from a learned potential's guess (PET-MAD or PET-OMat) where that lies near the starting structure, and from the starting structure too where the guess goes far. A few collinear magnetic orders are tried wherever a moment survives, and the relaxation keeps the starting symmetry unless such an order lowers it. All this is at 0 K, for perfectly ordered crystals, without zero-point energy, spin–orbit coupling or a Hubbard U. VASP gives the energies, forces and stresses, and our own optimiser moves the atoms and the cell, with the stress corrected for the finite cutoff.", "caveats": ["Holding 4f in the core can leave false steps in formation energy against La and Lu, which keep it in the valence. We haven't measured them in rVV10. A frozen 4f shell overstates the lanthanides' contraction. In our r²SCAN tests against measured cells, insulators' volumes were typically 2% too large with Pr or Nd and 1 to 2% too small with Dy to Tm, against 0.5% too large with Y, La or Lu.", "Our PAW files hold the 4f electrons of Tm in the core, as those of a trivalent ion, so its 4f moments and levels are left out unless a method treats that shell by name."]}, "notes": ["Tm is calculated as trivalent, with its 4f electrons held in the core, so their moment and levels are left out.", "Holding 4f in the core can leave false steps in formation energy against La and Lu, which keep it in the valence. We haven't measured them in rVV10. A frozen 4f shell overstates the lanthanides' contraction. In our r²SCAN tests against measured cells, insulators' volumes were typically 2% too large with Pr or Nd and 1 to 2% too small with Dy to Tm, against 0.5% too large with Y, La or Lu."], "values": {"volume_Å3_per_atom": 22.86, "density_g_per_cm3": 13.29, "formation_energy_eV_per_atom": -0.895, "band_gap_eV": 0.0, "magnetic_order_without_4f_moments": "none"}, "structure": {"cell": {"a": 3.576}, "sites": [["Tm", "1a", 0, 0, 0], ["Au", "1b", 0.5, 0.5, 0.5]], "relaxed_in": "rVV10", "starting_structure": "a measured one from the Crystallography Open Database", "before_relaxation": {"space_group": "Pm-3m", "cell": {"a": 3.52}, "sites": [["Tm", "1a", 0, 0, 0], ["Au", "1b", 0.5, 0.5, 0.5]]}}, "measured": ["Measured at an unlisted temperature: a = 3.520 Å (McMasters et al., Journal of the Less Common Metals, 1971; COD 1510316). The relaxed volume is 4.8% larger."], "notes_on_the_results": {"notes": ["Relaxed TmAu: space group Pm-3m, 2 atoms in the primitive cell, 22.86 Å³ per atom, 13.29 g/cm³", "Neighbours: Tm has 8 Au at 3.10 Å and 6 Tm at 3.58 Å. Au has 8 Tm at 3.10 Å and 6 Au at 3.58 Å.", "Formation energy: −0.895 eV per atom, from hcp Tm (space group P6_3/mmc) and fcc Au (space group Fm-3m).", "Magnetism: no moments. No lower state came from starting with parallel or opposed spins. Tm's 4f moment is left out, since its 4f electrons are held in the core.", "Band gap (rVV10): none, so it is a metal. The density of states at the Fermi level, averaged over about 0.1 eV, is 0.48 per eV per atom."]}, "run_times": {"this_calculation": ["VASP, rVV10 single point, 6 runs (light settings): from 9 s (2 atoms, 5×5×5 k-mesh, spin-polarised) to 48 s (4 atoms, 432 k-points, spin-polarised) on 16 vCPUs (AMD EPYC), summing to 3.0 min.", "The learned potential PET-OMat, finite-difference Hessian to precondition DFT's relaxation, 2 runs (2 atoms): 6 to 7 s each on 4 vCPUs (Intel Xeon).", "VASP, rVV10 relaxation, 2 runs (2 atoms, 3 steps): 51 s (11×11×11 k-mesh) and 57 s (2,916 k-points) on 16 vCPUs (AMD EPYC).", "VASP, rVV10 single point with band energies (2 atoms, 11×11×11 k-mesh, bands at 118 k-points): 27 s on 16 vCPUs (AMD EPYC).", "Together these used 85 vCPU-minutes."]}}